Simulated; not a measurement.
{"formula": "Sr3Al2MoO9", "space_group": "P-3m1", "property": "Seebeck coefficient against doping and temperature", "of": {"carriers": "holes"}, "method": {"name": "Boltzmann equation at a constant relaxation time, on HSE06's bands with spin–orbit coupling, as our own script fitted them to its levels and r²SCAN's", "program": "The DFT code and BoltzTraP2 26.3.1", "known_error": "In our only tests with gaps over 1 eV in r²SCAN, on three oxides and TiCoSb, whose gaps reach 2.2 eV, it fell short of all 14 measured coefficients, typically by a third."}, "notes": ["BoltzTraP2 interpolated the bands from 188 k-points that symmetry leaves distinct, and misses further points near the edges by about 1 meV.", "Each mass is that of one parabolic band with as many holes and the same conductivity or Seebeck coefficient.", "The values without an axis are for grains of all orientations side by side.", "While one sign of carrier conducts, the coefficient depends on how the relaxation time changes with energy, and not on its length. The second set of values has scattering in proportion to the density of states, which in doped crystals missed measurements by more, nearly always falling short, and sometimes had the wrong sign.", "Doping only moves the Fermi level in the static crystal's bands, which is crude at 10²¹ per cm³. Phonon drag and polarons are left out, and whether the crystal can be so doped or so heated isn't calculated.", "The remaining notes are on the crystal's structure and ground state.", "The gap in r²SCAN is typically 20 to 30% too narrow, by our tests."], "caution": "Some of these results are doubtful; see the notes after them.", "values": {"net_doping_per_cm3": [1e+18, 1e+19, 1e+20, 1e+21], "seebeck_coefficient_microvolt_per_K": {"300 K": [591, 396, 222, 125], "600 K": [760, 562, 369, 201], "900 K": [826, 628, 430, 241]}, "seebeck_coefficient_with_scattering_by_density_of_states_microvolt_per_K": {"300 K": [487, 291, 114, 32], "600 K": [625, 427, 237, 104], "900 K": [725, 527, 333, 174]}, "seebeck_coefficient_by_axis_microvolt_per_K": {"a": {"300 K": [590, 394, 220, 124], "600 K": [760, 562, 370, 203], "900 K": [828, 630, 433, 245]}, "c": {"300 K": [608, 413, 243, 133], "600 K": [755, 557, 362, 179], "900 K": [798, 600, 402, 207]}}, "conductivity_over_relaxation_time_1e18_per_ohm_m_s": {"300 K": [0.018, 0.18, 1.7, 14], "600 K": [0.015, 0.15, 1.4, 13], "900 K": [0.013, 0.13, 1.3, 12]}, "conductivity_over_relaxation_time_by_axis_1e18_per_ohm_m_s": {"a": {"300 K": [0.025, 0.25, 2.3, 19], "600 K": [0.02, 0.2, 1.9, 18], "900 K": [0.018, 0.18, 1.8, 17]}, "c": {"300 K": [0.0048, 0.048, 0.46, 4.8], "600 K": [0.0042, 0.042, 0.42, 4.0], "900 K": [0.0035, 0.035, 0.35, 3.3]}}, "fermi_level_below_the_valence_band_top_eV": {"300 K": [-0.11, -0.05, 0.02, 0.13], "600 K": [-0.29, -0.18, -0.05, 0.09], "900 K": [-0.52, -0.34, -0.16, 0.04]}, "conductivity_mass_in_electron_masses": {"300 K": [1.5, 1.6, 1.7, 2.0], "600 K": [1.9, 1.9, 2.0, 2.1], "900 K": [2.2, 2.2, 2.2, 2.3]}, "seebeck_mass_in_electron_masses": {"300 K": [2.1, 2.2, 2.5, 4.7], "600 K": [3.9, 3.9, 4.1, 4.8], "900 K": [4.4, 4.4, 4.4, 4.5]}, "highest_power_factor_over_relaxation_time_1e10_W_per_m_K2_s": {"300 K": 22, "600 K": 54, "900 K": 73}, "doping_at_that_power_factor_per_cm3": {"300 K": 1e+21, "600 K": 1e+21, "900 K": 1e+21}, "seebeck_coefficient_at_that_power_factor_microvolt_per_K": {"300 K": 125, "600 K": 201, "900 K": 241}, "gap_of_these_bands_eV": 2.61}, "structure": {"cell": {"a": 5.422, "c": 6.67}, "sites": [["Sr", "1a", 0, 0, 0], ["Sr", "2d", "1/3", "2/3", 0.3167], ["Al", "2d", "1/3", "2/3", 0.8526], ["Mo", "1b", 0, 0, 0.5], ["O", "3e", 0.5, 0, 0], ["O", "6i", 0.167, 0.833, 0.6651]], "relaxed_in": "r²SCAN", "starting_structure": "a calculated one from the Alexandria database"}, "ground_state": {"method": "r²SCAN", "program": "dft", "energy_above_hull_meV_per_atom": 2, "magnetic_order": "none"}, "notes_on_the_results": {"notes": ["The bands are r²SCAN's, corrected by a fit to HSE06's own levels at 51 k-points. Near the edges the fit misses a point that is left out of it by about 1 meV, on average.", "The bands have a gap of 2.61 eV, against a gap of 1.66 eV in r²SCAN with spin–orbit coupling.", "Within 0.3 eV of their top, the valence bands have maxima at A (one valley), at A (one valley, 0.10 eV lower) and at A (one valley, 0.13 eV lower). Valleys with a barrier of under 15 meV between them count as one.", "The highest power factor is sought among the dopings of 10¹⁷ to 10²¹ per cm³ that give the coefficient the carriers' own sign, and leave the Fermi level within 0.5 eV of the gap. At 300, 600 and 900 K it is still rising at one of those limits."]}, "run_times": {"this_property": ["r²SCAN+SOC single point with band energies, 4 runs (15 atoms, 72 k-points): from 9 s (bands at 6 k-points) to 19 s (bands at 91 k-points) on 16 vCPUs (AMD EPYC), summing to 59 s.", "Gaussian-process model of a hybrid's correction to the bands, 3 runs: 2 s each on 4 vCPUs (AMD EPYC), summing to 6 s.", "HSE06+SOC single point with band energies, 2 runs (15 atoms, 18 k-points, light settings): 83 s (bands at 20 k-points) and 3.1 min (bands at 25 k-points) on 16 vCPUs.", "BoltzTraP2, band interpolation and Boltzmann transport (15 atoms, 9 bands, 188 irreducible k-points): 4 s on 4 vCPUs (Intel Xeon).", "BoltzTraP2, band interpolation and search for valleys (15 atoms, 9 bands, 188 irreducible k-points): 2 s on 4 vCPUs (Intel Xeon).", "Together these used 89 vCPU-minutes."]}}